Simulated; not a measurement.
{"formula": "BaYAgF6", "space_group": "P-31c", "property": "Bader charges", "method": {"name": "r²SCAN, with Bader's analysis of the density", "program": "our DFT code", "known_error": "In our tests on over 100 crystals, our DFT code's and VASP's mean charges of an element differed by 0.01 e in the median, and by about 0.3 e at most, in perchlorates, where our DFT code's match a calculation with all the electrons."}, "notes": ["A Bader charge is not an oxidation state: in a salt it's usually smaller, and in an alloy it also counts how the atoms share the space.", "Our own script averages the atoms' charges, and gives any maximum of the density on a bond between two like atoms of a non-metal or metalloid to those atoms.", "The remaining notes are on the crystal's structure and ground state.", "r²SCAN puts Cu's and Ag's filled d levels too high, so such a compound's gap is typically 1 to 2 eV too narrow, and can close."], "values": {"mean_charges_e": {"Ag": 0.77, "Ba": 1.76, "Y": 2.38, "F": -0.82}, "mean_basin_volumes_Å3": {"Ag": 20.8, "Ba": 27.0, "Y": 12.3, "F": 18.2}}, "structure": {"cell": {"a": 6.034, "c": 11.057}, "sites": [["Ag", "2c", "1/3", "2/3", 0.25], ["Ba", "2b", 0, 0, 0], ["Y", "2d", "2/3", "1/3", 0.25], ["F", "12i", 0.0359, 0.3664, 0.6393]], "relaxed_in": "r²SCAN", "starting_structure": "a calculated one from the Alexandria database"}, "ground_state": {"method": "r²SCAN", "program": "our DFT code", "energy_above_hull_meV_per_atom": 131, "magnetic_order": "none"}, "notes_on_the_results": {"notes": ["The basins leave out 3% of the cell, where the density is under 0.001 electrons per bohr³."]}, "run_times": {"this_property": ["Our DFT code, r²SCAN single point with Bader charges (18 atoms, 144 k-points): 31 s on 4 vCPUs (Intel Xeon)."]}}